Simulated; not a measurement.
{"formula": "LuNi2B2C", "space_group": "I4/mmm", "property": "relaxed structure and ground state", "method": {"name": "r²SCAN+D4", "program": "dft", "in_general": "The crystal is relaxed with density functional theory in a plane-wave PAW code, using r²SCAN+D4, with spin. That is r²SCAN, a meta-GGA functional, with the D4 correction for dispersion forces. DFT starts from a learned potential's guess (PET-MAD or PET-OMat) where that lies near the starting structure, and from the starting structure too where the guess goes far. A few collinear magnetic orders are tried wherever a moment survives, and the relaxation keeps the starting symmetry unless such an order lowers it. All this is at 0 K, for perfectly ordered crystals, without zero-point energy, spin–orbit coupling or a Hubbard U. D4 adds an attraction between pairs of atoms, whose strength goes by their elements, their numbers of neighbours and their estimated charges, and a term for triples. For many elements the pairs' strength can change abruptly with the number of neighbours, which put steps of up to 40 meV per atom in the energies of their measured crystals as we scaled the cells. Such steps turned up with Be, Na, Mg, K, Ca, Cr, Mn, Fe, Co, Ni, Rb, Sr, Tc, Ru, Pd, In, Sn, Cs, Ba, Eu, Re, Os, Tl and Pb, though seldom with some of them. Smaller ones, of up to about 7 meV per atom, also turned up with some of the other elements, most often Mo and W."}, "notes": ["The dispersion term of r²SCAN+D4 can change abruptly with an atom's number of neighbours. As we scaled measured crystals' cells, this put steps of up to 12 meV per atom in the energies of some with Ni. We didn't check this crystal or its elements' references for such a step. One could make its cell and energy wrong."], "values": {"volume_Å3_per_atom": 10.31, "density_g_per_cm3": 8.75, "formation_energy_eV_per_atom": -0.569, "band_gap_eV": 0.0, "magnetic_order": "none"}, "structure": {"cell": {"a": 3.428, "c": 10.523}, "sites": [["Lu", "2a", 0, 0, 0], ["Ni", "4d", 0, 0.5, 0.25], ["B", "4e", 0, 0, 0.3588], ["C", "2b", 0, 0, 0.5]], "relaxed_in": "r²SCAN+D4", "starting_structure": "a calculated one from the Materials Project", "before_relaxation": {"space_group": "I4/mmm", "cell": {"a": 3.466, "c": 10.546}, "sites": [["Lu", "2a", 0, 0, 0], ["Ni", "4d", 0, 0.5, 0.25], ["B", "4e", 0, 0, 0.359], ["C", "2b", 0, 0, 0.5]]}}, "notes_on_the_results": {"notes": ["Relaxed LuNi₂B₂C: space group I4/mmm, 6 atoms in the primitive cell, 10.31 Å³ per atom, 8.75 g/cm³", "Neighbours: Lu has 4 C at 2.42 Å, 8 B at 2.84 Å, 8 Ni at 3.14 Å and 4 Lu at 3.43 Å. Ni has 4 B at 2.06 Å, 4 Ni at 2.42 Å and 4 Lu at 3.14 Å [NiB₄ tetrahedron]. B has 1 C at 1.49 Å, 4 Ni at 2.06 Å and 4 Lu at 2.84 Å. C has 2 B at 1.49 Å (180° apart) and 4 Lu at 2.42 Å.", "Formation energy: −0.569 eV per atom, from hcp Lu (space group P6_3/mmc, ferromagnetic in r²SCAN+D4, unlike the real metal; the moments lower it by about 25 meV per atom), ferromagnetic fcc Ni (space group Fm-3m), α-rhombohedral B (space group R-3m) and graphite (space group P6_3/mmc).", "Magnetism: no moments. No lower state came from starting with parallel or opposed spins.", "Band gap (r²SCAN+D4): none, so it is a metal. The density of states at the Fermi level, averaged over about 0.1 eV, is 0.54 per eV per atom."]}, "run_times": {"this_calculation": ["r²SCAN+D4 single point, 11 runs: from 6 s (6 atoms, 512 k-points, light settings) to 54 s (12 atoms, 256 k-points, spin-polarised, light settings) on 4 vCPUs, summing to 5.9 min.", "r²SCAN+D4 relaxation (6 atoms, 800 k-points, 7 steps): 46 s on 4 vCPUs (AMD EPYC).", "r²SCAN+D4 relaxation (6 atoms, 1,600 k-points, 5 steps): 11 s on 16 vCPUs (AMD EPYC).", "r²SCAN+D4 single point with band energies (6 atoms, 800 k-points, bands at 278 k-points): 12 s on 4 vCPUs (AMD EPYC).", "Together these used 30 vCPU-minutes."]}}